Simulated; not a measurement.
{"formula": "V6CrRh", "space_group": "Cmmm", "property": "magnetocrystalline anisotropy and orbital moments", "method": {"name": "r²SCAN with spin–orbit coupling, in the projected form, by second variation, summed by tetrahedra, without the spins' canting", "program": "dft", "known_error": "On 20 ferromagnetic metals in our tests, given their measured structures and orders, it had the measured easy direction for 16 and the anisotropy constant within a factor of two for 10, but another order can reverse its sign. r²SCAN has no unique form for spins that can tilt. On 60 random magnets with small cells, in the DFT code but with smearing, older PAW data and coarser k-meshes, the spin–orbit part in its multicollinear form, which we trust less, differed from the projected form's by a median of 21%, and had the other sign for 6."}, "notes": ["The anisotropy is for 0 K, and includes the dipolar energy. We haven't tested the orbital moments against measurements.", "The remaining notes are on the crystal's structure and ground state.", "r²SCAN puts the magnetic metals Cr, Fe and Co too low in energy beside many of their compounds, so one that has been made can seem unstable, most of all where that element is among its competing phases."], "caution": "The crystal's structure or ground state is in some doubt; see the notes after the results.", "values": {"anisotropy_constant_MJ_per_m3": 0.069, "anisotropy_energy_meV_per_magnetic_atom": 0.0074, "easy_axis": "[−0.94 1 0]", "hard_axis": "[1 0.46 0]", "direction_is_clear_of_the_k_point_error": true, "orbital_moments_μB": {"spins along [−0.94 1 0]": {"V1": -0.01, "V2": -0.004, "V3": -0.005, "Cr": -0.003}, "spins along c": {"V1": -0.007, "V2": -0.005, "V3": -0.005, "Cr": -0.002}}}, "structure": {"cell": {"a": 5.921, "b": 8.476, "c": 4.133}, "sites": [["V", "4e", 0.25, 0.25, 0], ["V", "4h", 0.2381, 0, 0.5], ["V", "4j", 0, 0.2487, 0.5], ["Cr", "2a", 0, 0, 0], ["Rh", "2b", 0.5, 0, 0]], "relaxed_in": "r²SCAN", "starting_structure": "a calculated one from the Alexandria database"}, "ground_state": {"method": "r²SCAN", "program": "dft", "energy_above_hull_meV_per_atom": 23, "magnetic_order": "antiferromagnetic", "kind_of_order_is_decided_in_this_method": false}, "notes_on_the_results": {"notes": ["In the calculated order, spins are opposed in all of the Cr–V2 pairs at 2.50 Å and in all of the V2–V3 pairs at 2.54 Å. An element's sites are numbered as they come in the structure. The real crystal's pattern can be another.", "Spin–orbit coupling is added to the collinear state by second variation. In r²SCAN the spin moments within atomic spheres are V1 ±0.55 and 0.00; V2 ±0.33; V3 ±0.37; Cr ±0.63 μB. The magnetic atoms are taken to be those of V1, V2, V3 and Cr.", "The easiest direction is [−0.94 1 0]. Spins along c cost 0.0074 meV per magnetic atom more, and along [1 0.46 0], the hardest, 0.0106. The barrier between the first two is K = 0.069 MJ/m³, to within about 0.003 from the k-points and how they are summed. The order has less symmetry than the crystal, and this is for the domain whose spins are reversed by the shortest step along [1 −1 0] and kept by that along [110].", "In meV per magnetic atom, the energy along c less that along [−0.94 1 0] is made of +0.0058 from spin–orbit coupling in second variation with smearing, +0.0007 from removing the smearing and +0.0009 from the dipolar fields between the atoms (without a sample's shape). Half the change in each element's spin–orbit energy is V +0.0023, Cr +0.0004, Rh +0.0031. That splits what two elements cause together equally between them, and would add up to the first part if second order were exact.", "Orbital moments are means over a site's atoms, projected on orthogonalised (Löwdin) atomic orbitals, in second variation, and positive where parallel to the atom's spin.", "The dipolar part is summed over the spin density of the run without spin–orbit coupling. It leaves out each atom's field on itself, taking an atom to be all the points that lie nearest to it. With touching spheres as the atoms, it would be +0.0010 meV per magnetic atom, in place of +0.0009.", "In its projected form, r²SCAN sees the spin density only along the direction that is being tested, so a tilt of the spins away from that direction has no exchange field. Symmetry lets the spins cant when they lie along some of these directions. The projected form leaves out the energy of that canting, which can exceed the whole anisotropy, and reverse its sign.", "The finest k-mesh has 1,536 points. The directions' energies are summed on it by tetrahedra, which have no smearing but converge more slowly with the k-mesh. The density, the spin and orbital moments and the elements' shares have a Gaussian smearing of 0.1 eV. The PAW data and the cutoff, of 528 eV, are the defaults of the DFT code.", "The remaining notes are on the crystal's structure and ground state.", "The magnetic order is undecided, since the lowest states are too close to rank with confidence. Only some starts reach its moments, and DFT often gives such a metal moments that the real one lacks, so this one's may not be real.", "In its magnetic order, a distortion strains the crystal by up to 0.6%, which is averaged out in the structure that is given."]}, "run_times": {"this_property": ["r²SCAN single point (16 atoms, 192 k-points, spin-polarised): 78 s on 8 vCPUs (Intel Xeon).", "NumPy and SciPy, dipolar sum over the spin density: 8 s on 8 vCPUs (Intel Xeon).", "r²SCAN single point with force-theorem magnetic anisotropy, continued from the converged state (16 atoms, 192 k-points, 1,536-point k-mesh for the non-self-consistent bands, spin-polarised): 12 min on 8 vCPUs (Intel Xeon).", "Together these used 1.8 vCPU-hours."]}}